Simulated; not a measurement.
{"formula": "Sr2AgFe2N3", "space_group": "C2/c", "property": "orbital make-up of the electronic states", "method": {"name": "r²SCAN, with Löwdin's projections of the states", "program": "our DFT code", "known_error": "In our tests on 61 crystals, our DFT code and VASP agreed within 0.05 eV on a centre and 1 point on a share nine times in ten, but another choice of orbitals often changes a share by 10 to 60% of itself, and typically moves a centre by 0.1 eV, or by 0.3 for an early metal's d and 0.7 for a metal's p."}, "notes": ["Our DFT code projects the states on free atoms' orbitals, made orthogonal by Löwdin's method, and our own script averages over energy, so counts and shares are approximate.", "A shell's centre is the mean energy of the middle 80% of its filled states, over all its element's atoms, and its marks are the means around their 10% and 90% points. Its count includes its share of the bonds, so a formally empty shell has one too.", "What a shell has below the lowest energy that is counted, as in the 2s bands of N, O and F, is left out, so its count can be short.", "Energies are from the valence-band top, and states are counted down to −12 eV. A shell may have gaps between its marks, so its centre is a mean and needn't be a level. Weight in a distant band can pull a mark far out, and the centre too.", "The shares of the highest filled and the lowest empty state are means over any states that are degenerate with them. Those within 0.3 eV can differ, since a flatter band nearby can outweigh that state.", "The rest of the states lies in shells that aren't named, such as most elements' outer s, or in no orbital, as between the atoms. Most metals' empty p shells aren't projected on, so their neighbours' counts and shares take in part of that weight.", "The empty d shell of Sr is projected on for the shares, and not for the counts.", "The d shell of Sr is wide enough to take in part of the neighbours' states, so its weight in the filled states can be too high.", "The remaining notes are on the crystal's structure and ground state.", "r²SCAN can choose the wrong magnetic order, or give one to a crystal that really has none.", "r²SCAN puts the magnetic metals Cr, Fe and Co too low in energy beside many of their compounds, so this crystal's energy above the hull may be too high."], "caution": "The crystal's structure or ground state is in some doubt; see the notes after the results.", "values": {"filled_shells": {"Ag 4d": {"electrons_per_atom": 9.7, "centre_eV": -5.47, "lower_mark_eV": -6.3, "upper_mark_eV": -3.8}, "Fe 3d": {"electrons_per_atom": 6.4, "centre_eV": -3.16, "lower_mark_eV": -5.4, "upper_mark_eV": -1.1}, "N 2p": {"electrons_per_atom": 4.5, "centre_eV": -3.57, "lower_mark_eV": -5.8, "upper_mark_eV": -1.3}}, "shares_within_0.3_eV_of_the_valence_band_top_percent": {"N 2p": 43, "Fe 3d": 34, "Sr 4d": 12, "Ag 4d": 2, "the rest": 9}, "shares_within_0.3_eV_of_the_conduction_band_bottom_percent": {"Sr 4d": 36, "Fe 3d": 26, "N 2p": 12, "Ag 4d": 1, "the rest": 26}, "shares_of_the_highest_filled_state_percent": {"N 2p": 45, "Fe 3d": 34, "Sr 4d": 10, "Ag 4d": 3, "the rest": 9}, "shares_of_the_lowest_empty_state_percent": {"Sr 4d": 41, "Fe 3d": 16, "N 2p": 12, "Ag 4d": 1, "the rest": 30}}, "structure": {"cell": {"a": 6.74, "b": 11.357, "c": 6.721, "beta": 90.94}, "sites": [["Ag", "4e", 0, 0.1829, 0.25], ["Sr", "8f", 0.2515, 0.4326, 0.102], ["Fe", "8f", 0.1287, 0.297, 0.6069], ["N", "4e", 0, 0.5868, 0.25], ["N", "8f", 0.15, 0.136, 0.5338]], "relaxed_in": "r²SCAN", "starting_structure": "a calculated one from the Open Quantum Materials Database"}, "ground_state": {"method": "r²SCAN", "program": "our DFT code", "energy_above_hull_meV_per_atom": 18, "magnetic_order": "antiferromagnetic"}, "notes_on_the_results": {"notes": ["The remaining notes are on the crystal's structure and ground state.", "Without a U, the gap in r²SCAN of a compound with moments on an open d shell can be several times too narrow."]}, "run_times": {"this_property": ["Our DFT code, r²SCAN single point with density of states, 2 runs (32 atoms, 80 k-points, 490-point k-mesh for the density of states, spin-polarised): 4.9 to 5.0 min each on 16 vCPUs (AMD EPYC).", "Of these, the runs added for the analysis of the shells (methods run: r²SCAN) used 78 vCPU-minutes.", "Of these, the runs added for the analysis of the band edges (methods run: r²SCAN) used 79 vCPU-minutes.", "A calculation may also rest on runs that weren't added for it."]}}